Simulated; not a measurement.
{"formula": "Cs2CaYbBi2", "space_group": "P-4m2", "property": "orbital make-up of the electronic states", "method": {"name": "r²SCAN+rVV10, with Löwdin's projections of the states", "program": "our DFT code", "known_error": "In our tests on 61 crystals, our DFT code and VASP agreed within 0.05 eV on a centre and 1 point on a share nine times in ten, but another choice of orbitals often changes a share by 10 to 60% of itself, and typically moves a centre by 0.1 eV, or by 0.3 for an early metal's d and 0.7 for a metal's p."}, "notes": ["Our DFT code projects the states on free atoms' orbitals, made orthogonal by Löwdin's method, and our own script averages over energy, so counts and shares are approximate.", "A shell's centre is the mean energy of the middle 80% of its filled states, over all its element's atoms, and its marks are the means around their 10% and 90% points. Its count includes its share of the bonds, so a formally empty shell has one too.", "Energies are from the valence-band top, and states are counted down to −12 eV, or −17 for Cs 5p, Yb 5d, Bi 6s and Bi 6p. A shell may have gaps between its marks, so its centre is a mean and needn't be a level. Weight in a distant band can pull a mark far out, and the centre too.", "The shares of the highest filled and the lowest empty state are means over any states that are degenerate with them. Those within 0.3 eV can differ, since a flatter band nearby can outweigh that state.", "The empty d shell of Ca is projected on for the shares, and not for the counts.", "The empty d shell of Cs isn't projected on, so the other atoms' shares take in part of that weight.", "The d shells of Ca and Yb are wide enough to take in part of the neighbours' states, so their weight in the filled states can be too high.", "These states are calculated without spin–orbit coupling, which would split Bi 6p, Cs 5p and Yb 4f, and could mix or swap the make-up of the band edges.", "The remaining notes are on the crystal's structure and ground state.", "r²SCAN binds trivalent Yb too weakly, by about 0.6 eV for each Yb atom beyond its usual error, and divalent YbCl₂ by 0.4, in our tests against measurement.", "r²SCAN puts ytterbium's filled 4f states too high, so the real gap may be much wider than r²SCAN's.", "With spin–orbit coupling a gap in r²SCAN+rVV10 is usually too narrow, so it needn't be nearer the real one than the gap without."], "caution": "Some of these results are doubtful; see the notes after them.", "structure": {"cell": {"a": 5.446, "c": 8.91}, "sites": [["Cs", "2g", 0, 0.5, 0.365], ["Ca", "1a", 0, 0, 0], ["Yb", "1b", 0.5, 0.5, 0], ["Bi", "2g", 0, 0.5, 0.809]], "relaxed_in": "r²SCAN+rVV10", "starting_structure": "a calculated one from the Open Quantum Materials Database"}, "values": {"filled_shells": {"Cs 5p": {"electrons_per_atom": 5.9, "centre_eV": -10.69, "lower_mark_eV": -11.1, "upper_mark_eV": -10.4}, "Yb 5d": {"electrons_per_atom": 1.5, "centre_eV": null, "lower_mark_eV": null, "upper_mark_eV": -1.7}, "Yb 4f": {"electrons_per_atom": 13.9, "centre_eV": -0.03, "lower_mark_eV": -0.1, "upper_mark_eV": 0.0}, "Bi 6s": {"electrons_per_atom": 1.7, "centre_eV": -10.71, "lower_mark_eV": -11.2, "upper_mark_eV": -10.3}, "Bi 6p": {"electrons_per_atom": 4.5, "centre_eV": -2.1, "lower_mark_eV": -3.1, "upper_mark_eV": -1.7}}, "shares_within_0.3_eV_of_the_valence_band_top_percent": {"Yb 4f": 99, "the rest": 1}, "shares_within_0.3_eV_of_the_conduction_band_bottom_percent": {"Yb 4f": 21, "Bi 6s": 15, "Yb 5d": 7, "Bi 6p": 4, "Ca 3d": 2, "the rest": 51}, "shares_of_the_highest_filled_state_percent": {"Yb 4f": 98, "Bi 6p": 1}, "shares_of_the_lowest_empty_state_percent": {"Yb 4f": 52, "Bi 6s": 11, "Yb 5d": 3, "the rest": 33}}, "ground_state": {"method": "r²SCAN+rVV10", "program": "our DFT code", "energy_above_hull_meV_per_atom": 1, "magnetic_order": "none"}, "notes_on_the_results": {"notes": ["Part of Yb 5d lies far down, among the s bands, which pull its lower mark down to −10.8 eV, and can pull its centre too, which comes out at −3.67 eV, so neither is given as a value.", "The highest energy at which Cs 5p holds most of the states is −10.26 eV, and the next band begins 6.85 eV above that.", "The rest of the states lies in shells that aren't named, such as most elements' outer s, or in no orbital, as between the atoms. At the conduction-band bottom it is so large that the named shells are a poor description. Most metals' empty p shells aren't projected on, so their neighbours' counts and shares take in part of that weight.", "The remaining notes are on the crystal's structure and ground state.", "Spin–orbit coupling takes the ground state's density of states at the Fermi level from 0.00 to 2.29 per eV per atom."]}, "run_times": {"this_property": ["Our DFT code, r²SCAN+rVV10 single point with density of states, 2 runs (6 atoms, 144 k-points, 700-point k-mesh for the density of states): 17 to 35 s each on 16 vCPUs.", "Of these, the runs added for the analysis of the shells (methods run: r²SCAN+rVV10) used 9.3 vCPU-minutes.", "Of these, the runs added for the analysis of the band edges (methods run: r²SCAN+rVV10) used 4.5 vCPU-minutes.", "A calculation may also rest on runs that weren't added for it."]}}